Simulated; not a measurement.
{"formula": "BaBSe3", "space_group": "C2/m", "property": "optical response and colour of a metal", "method": {"name": "r²SCAN+rVV10", "program": "dft", "known_error": "In our tests on 21 metals, its reflectance near 633 nm missed the measured one by 4 percentage points in the median, but by 19 to 28 in copper, TiN and AuAl₂, and in an earlier test by 38 in VN."}, "notes": ["The spectrum is that of independent particles, without local fields or spin–orbit coupling. The free electrons' damping isn't calculated, but taken as 0.1 eV. The transitions between bands are smeared by 0.1 eV, and their lifetimes, which would smooth peaks and dips, are left out.", "The lowest plasmon is taken as the first energy at which ε₁ rises through zero with an ε₂ under 2, or under 5 if that zero is sharp. The strongest peak of energy loss can lie far higher."], "caution": "Some of these results are doubtful; see the notes after them.", "structure": {"cell": {"a": 12.377, "b": 5.976, "c": 8.582, "beta": 115.36}, "sites": [["Ba", "4i", 0.2002, 0, 0.2211], ["B", "4i", 0.1211, 0, 0.7381], ["Se", "4i", 0.2252, 0, 0.6281], ["Se", "8j", 0.0613, 0.2515, 0.8277]], "relaxed_in": "r²SCAN+rVV10", "starting_structure": "a calculated one from the Alexandria database"}, "values": {"unscreened_plasma_energy_of_free_electrons_eV": 3.54, "least_unscreened_plasma_energy_over_polarisations_eV": 0.08, "polarisation_of_plasmon_and_onset": "in the direction in which the crystal conducts best", "lowest_plasmon_eV": 2.56, "interband_onset_eV": 3.09, "width_of_clear_window_above_plasmon_eV": 0.53, "reflectance_percent": {"450 nm": 12, "550 nm": 35, "633 nm": 38, "650 nm": 39}, "permittivity_at_633_nm": {"ε1": 1.9, "ε2": 0.46}, "dip_in_reflectance": {"wavelength_nm": 460, "reflectance_percent": 12}, "interband_ε2": {"0.5 eV": 0.02, "0.75 eV": 0.07, "1 eV": 0.43, "1.25 eV": 0.44, "1.5 eV": 0.53, "2 eV": 0.28, "3 eV": 0.28, "5 eV": 3.5}, "colour_CIELAB": {"L*": 65, "a*": -4, "b*": 35, "C*": 35}, "sunlight_absorbed_by_an_opaque_piece_percent": 65, "daylight_through_a_10_nm_film_percent": 84, "width_of_hyperbolic_range_eV": 2.17, "absorption_of_a_small_sphere_in_water_um2_per_um3": {"400 to 700 nm": 17, "700 to 1350 nm": 1.9}, "mean_interband_ε2_from_800_to_2500_nm": 0.31}, "ground_state": {"method": "r²SCAN+rVV10", "program": "dft", "energy_above_hull_meV_per_atom": 108, "magnetic_order": "none"}, "notes_on_the_results": {"notes": ["A reflectance is a flat surface's at normal incidence, and the colour is that of its mirror reflection in daylight. They and ε are means over polarisations. The film is free-standing, and the sunlight is AM1.5G. The sphere is far smaller than the wavelength, and a value for a range is a mean over photon energy. The dip is the lowest clear local minimum from 390 to 750 nm, and its place is only rough.", "The crystal is so anisotropic that the film is calculated from the whole tensor of ε, and not from its mean. The film's value is the daylight that passes through flat grains which are much wider than the wavelength, averaged over all their orientations, for unpolarised light that falls face on. A single crystal 10 nm thick would pass 66 to 93%, depending on its orientation. A film whose grains are far smaller than its thickness would pass 81%, by Bruggeman's effective medium. We haven't tested either model of the grains against a measured film, and grains of a size between them can give a value outside both.", "The free electrons' plasma energy is 3.54 eV (6.1 along b, 0.2 at 10° from a and 0.1 nearly perpendicular to the ab plane). The plasmon is given for light polarised in the direction in which the crystal conducts best. With the transitions between bands, the lowest plasmon lies at 2.56 eV, where that polarisation's ε₁ rises through zero and ε₂, with the free electrons' part, is 0.48.", "Up to 8 eV, the mean ε₂ of the transitions between bands has local peaks of 0.61 at 1.6 eV, 6.8 at 4.2 eV and 6.2 at 6.7 eV. For light polarised in the direction in which the crystal conducts best, the ε₂ of the transitions between bands first reaches 1 at 3.09 eV. It stays under 1 from the plasmon up to 3.09 eV, which is a clear window of 0.53 eV.", "At 633 nm, by axis, ε is −4.7 + 0.97i along b, 4.2 + 0.10i at 50° from c and 6.0 + 0.32i at 24° from a. Depending on the polarisation, the reflectance runs from 12 to 86%, a contrast of 74 points.", "Between 0.5 and 5 eV, a small sphere of it in water absorbs with its most prominent peak at 2.08 eV, where its cross-section for each volume is 90 μm² per μm³ and ε is −3.5 + 0.82i for the polarisation that absorbs most. The sphere's plasmon needs ε₁ near −3.5 and a small ε₂.", "From 0.3 eV, the lowest energy that is looked at, to 2.47 eV the crystal is hyperbolic: ε₁ is negative for one polarisation and positive for another, and in both larger in size than ε₂. The loss matters least at 1.17 eV, where ε is −22 + 2.9i along b and 4.2 + 0.14i at 53° from c. Its upper end is set by the negative ε₁, and just beyond it ε is −0.50 + 0.53i along b.", "Its free electrons move almost only along one direction. Such a metal often opens a gap by a Peierls distortion, which needs a larger cell or less symmetry than the relaxation allows."]}, "run_times": {"this_property": ["r²SCAN+rVV10 single point with independent-particle optics (10 atoms, 240 k-points, 150 bands, k·p interpolation between the k-points): 38 s on 16 vCPUs (AMD EPYC)."]}}